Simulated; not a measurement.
{"formula": "YZr3F15", "space_group": "P-1", "property": "spin–orbit splittings at the band edges", "method": {"name": "r²SCAN with spin–orbit coupling", "program": "dft", "known_error": "In our tests on 11 semiconductors with no atom heavier than tellurium, r²SCAN's split-off energies were typically 5% under the measured ones (in Carrier and Wei, arXiv:cond-mat/0403409), while its gaps are usually too narrow, and its spin splittings have had only one test against measurement (Sakano et al., arXiv:1205.3005)."}, "notes": ["The bands, and so the gap, were made self-consistent with spin–orbit coupling, with no atom moved.", "The crystal has an inversion, which with time reversal keeps every level twofold, so no band's spins are split.", "Coordinates of k are in the reciprocal axes of the conventional cell.", "The remaining notes are on the crystal's structure and ground state.", "The gap of a halide in r²SCAN is typically 25 to 35% too narrow, by our tests."], "values": {"r²SCAN_gap_without_the_coupling_eV": 6.55, "r²SCAN_gap_with_the_coupling_eV": 6.55, "valence_top_at": "Γ", "conduction_bottom_at": "zone-boundary point k = (0, 0.5, 0)", "valence_spin_splitting_meV": 0, "valence_spin_splitting_coefficient_α_eV_Å": 0, "conduction_spin_splitting_meV": 0, "conduction_spin_splitting_coefficient_α_eV_Å": 0}, "structure": {"cell": {"a": 8.091, "b": 8.089, "c": 16.194, "alpha": 100.18, "beta": 100.1, "gamma": 100.06}, "sites": [["Y", "2i", 0.1769, 0.3241, 0.1257], ["Y", "2i", 0.2514, 0.819, 0.5881], ["Zr", "2i", 0.1751, 0.32, 0.6259], ["Zr", "2i", 0.2484, 0.2467, 0.8747], ["Zr", "2i", 0.2491, 0.2543, 0.3767], ["Zr", "2i", 0.2519, 0.825, 0.0874], ["Zr", "2i", 0.3237, 0.7548, 0.3375], ["Zr", "2i", 0.324, 0.7464, 0.8389], ["F", "2i", 0.0057, 0.7719, 0.6406], ["F", "2i", 0.0063, 0.7744, 0.1392], ["F", "2i", 0.0318, 0.7483, 0.4759], ["F", "2i", 0.046, 0.7539, 0.9853], ["F", "2i", 0.0528, 0.6896, 0.3237], ["F", "2i", 0.0647, 0.6798, 0.8237], ["F", "2i", 0.1503, 0.0609, 0.5933], ["F", "2i", 0.1519, 0.0398, 0.092], ["F", "2i", 0.1808, 0.536, 0.5769], ["F", "2i", 0.1886, 0.5654, 0.0748], ["F", "2i", 0.2216, 0.9946, 0.3601], ["F", "2i", 0.2262, 0.2222, 0.2497], ["F", "2i", 0.2243, 0.2197, 0.7462], ["F", "2i", 0.2224, 0.9901, 0.8638], ["F", "2i", 0.2474, 0.529, 0.7323], ["F", "2i", 0.2571, 0.5494, 0.2367], ["F", "2i", 0.2774, 0.5043, 0.8894], ["F", "2i", 0.2738, 0.5121, 0.3891], ["F", "2i", 0.2758, 0.272, 0.5047], ["F", "2i", 0.2833, 0.2747, 0.0016], ["F", "2i", 0.3118, 0.8525, 0.2211], ["F", "2i", 0.3252, 0.843, 0.7323], ["F", "2i", 0.355, 0.82, 0.4672], ["F", "2i", 0.351, 0.8125, 0.9738], ["F", "2i", 0.4459, 0.3445, 0.6568], ["F", "2i", 0.4622, 0.3518, 0.1613], ["F", "2i", 0.464, 0.0371, 0.1195], ["F", "2i", 0.4737, 0.0416, 0.6341], ["F", "2i", 0.4946, 0.7291, 0.1145], ["F", "2i", 0.496, 0.7112, 0.6082]], "relaxed_in": "r²SCAN", "starting_structure": "a calculated one from the Materials Project"}, "ground_state": {"method": "r²SCAN", "program": "dft", "energy_above_hull_meV_per_atom": 0, "magnetic_order": "none"}, "notes_on_the_results": {"notes": ["Without the coupling, neither edge is a threefold level that lies clear of the other bands, so no split-off energy is given."]}, "run_times": {"this_property": ["r²SCAN+SOC single point with band energies (76 atoms, 12 k-points, with a search for the band edges over many further k-points): 2.7 min on 16 vCPUs (Intel Xeon)."]}}